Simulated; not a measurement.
{"formula": "Na2Fe(SO4)F3", "space_group": "P2_1/m", "property": "dielectric response", "method": {"name": "r²SCAN+U (U = 2.5 eV on Fe) finite displacements for the vibrations and the Born charges, by forces and Berry phases, and HSE06 perturbation theory for the electronic permittivity, at 0 K, in its magnetic order", "program": "dft", "known_error": "In our tests of this method on magnetic insulators in which HSE06 gave a value, most of them with a U, the electronic permittivity was typically 5% from the measured one (12 crystals, whose mean errors reached 10%), and the static one typically 7% (15, many measured at room temperature, whose mean errors reached 21%)."}, "notes": ["Perturbation theory here doesn't take r²SCAN with spin, so the electronic permittivity is HSE06's, on the same structure.", "The indices and the reflectance, at normal incidence, hold well below the gap and above the vibrations, and the polarisability is by Clausius and Mossotti's relation. A single permittivity is a mean over directions, and the single index and the reflectance follow from the mean electronic permittivity. The principal indices are listed lowest first, and the birefringence is their spread.", "Tensors have x along a and y in the plane of a and b, and a Born tensor is that of the atom at its site's listed position, with a row for each direction of the field. An element's sites are numbered in the structure's order.", "The listed frequencies are harmonic, at Γ and transverse, with each degenerate set given once. Stability away from Γ wasn't calculated.", "The remaining notes are on the crystal's structure and ground state.", "In our tests on oxides, the gap in r²SCAN with a U missed measured ones by 0.5 eV on average, and was about as often too wide as too narrow.", "r²SCAN+U can choose the wrong magnetic order, or give one to a crystal that really has none."], "values": {"static_permittivity": 8.16, "electronic_permittivity": 2.4, "ionic_permittivity": 5.75, "refractive_index": 1.55, "principal_refractive_indices": [1.504, 1.564, 1.583], "birefringence": 0.08, "reflectance_below_the_gap": 0.047, "electronic_polarisability_Å3_per_formula_unit": 10.3, "static_permittivity_tensor": [[6.13, 0, 0.32], [0, 7.87, 0], [0.32, 0, 10.5]], "electronic_permittivity_tensor": [[2.31, 0, -0.1], [0, 2.44, 0], [-0.1, 0, 2.46]], "born_charges_e": [{"site": "Na1", "mean": 1.15, "tensor": [[1.28, -0.1, 0.12], [0.01, 1.05, 0.03], [0.02, 0.3, 1.13]]}, {"site": "Na2", "mean": 1.15, "tensor": [[1.26, 0, 0.03], [0, 1.1, 0], [0.06, 0, 1.08]]}, {"site": "Fe", "mean": 3.44, "tensor": [[3.07, 0.09, -0.14], [0.41, 3.81, -0.74], [-0.33, -0.25, 3.46]]}, {"site": "S", "mean": 3.73, "tensor": [[3.03, 0, -0.47], [0, 4.2, 0], [0.12, 0, 3.98]]}, {"site": "O1", "mean": -1.38, "tensor": [[-1.46, 0, -0.37], [0, -1.05, 0], [-0.75, 0, -1.62]]}, {"site": "O2", "mean": -1.39, "tensor": [[-1.8, 0, 0.49], [0, -1.08, 0], [0.62, 0, -1.27]]}, {"site": "O3", "mean": -1.67, "tensor": [[-0.96, 0.23, 0.44], [0.33, -2.07, -1.14], [0.39, -0.84, -1.98]]}, {"site": "F1", "mean": -1.21, "tensor": [[-0.67, 0, 0.11], [0, -2.23, 0], [0.13, 0, -0.73]]}, {"site": "F2", "mean": -1.08, "tensor": [[-1.39, 0.03, -0.33], [0.05, -0.83, -0.04], [-0.33, 0.06, -1.03]]}], "infrared_active_frequencies_cm-1": [60, 74, 83, 102, 105, 129, 134, 147, 166, 169, 179, 184, 190, 191, 199, 218, 239, 258, 270, 286, 287, 294, 325, 403, 454, 459, 478, 508, 516, 591, 597, 649, 981, 994, 1123, 1225], "permittivity_that_each_adds": [1.52, 0.0, 0.12, 0.1, 0.18, 0.0, 0.27, 0.13, 0.23, 0.01, 0.17, 0.12, 0.0, 0.17, 0.42, 0.23, 0.43, 0.12, 0.2, 0.0, 0.03, 0.08, 0.4, 0.01, 0.0, 0.04, 0.19, 0.01, 0.19, 0.01, 0.01, 0.01, 0.14, 0.03, 0.09, 0.05], "other_optical_frequencies_cm-1": [62, 85, 95, 118, 133, 133, 163, 202, 219, 222, 229, 268, 271, 282, 304, 419, 435, 443, 474, 519, 586, 595, 661, 1001, 1059, 1123, 1213], "highest_polar_longitudinal_frequency_cm-1": 1269}, "structure": {"cell": {"a": 5.665, "b": 7.385, "c": 6.907, "beta": 110.18}, "sites": [["Na", "2a", 0, 0, 0], ["Na", "2e", 0.0632, 0.25, 0.5921], ["Fe", "2d", 0.5, 0, 0.5], ["S", "2e", 0.5362, 0.25, 0.1191], ["O", "2e", 0.2745, 0.25, 0.9772], ["O", "2e", 0.7225, 0.25, 0.0181], ["O", "4f", 0.4204, 0.5858, 0.7442], ["F", "2e", 0.4556, 0.25, 0.5764], ["F", "4f", 0.147, 0.5063, 0.3496]], "relaxed_in": "r²SCAN+U (U = 2.5 eV on Fe)", "starting_structure": "a calculated one from the Materials Project"}, "ground_state": {"method": "r²SCAN+U", "program": "dft", "energy_above_hull_meV_per_atom": 3, "magnetic_order": "antiferromagnetic"}, "notes_on_the_results": {"notes": ["Of the 5.75 that the ions add to the mean permittivity, 1.52 comes from the vibration at 60 cm⁻¹ (kinetic energy 82% Na). The polar vibrations' mean frequency, weighted by what each adds and taken over inverse squares, is 102 cm⁻¹.", "The lowest optical vibration's kinetic energy is 82% Na, and the highest one's 55% O and 45% S.", "The structure's symmetry forbids piezoelectricity.", "For comparison, the crystal was relaxed again and calculated wholly in PBEsol, with a U of 3.5 eV on Fe. Its volume there is 6.0% larger. Its gap on the k-mesh is then 2.18 eV. That gives a mean electronic permittivity of 2.59 and a static one of 7.61, with the lowest vibration at 64 cm⁻¹. That relaxation, and any run in PBEsol with phonons or Berry phases, count in this record's times, but not in its values."]}, "run_times": {"this_property": ["r²SCAN+U finite-difference Γ-point phonons with their ground state (22 atoms, 60 k-points, spin-polarised): 9.9 min on 16 vCPUs (AMD EPYC).", "r²SCAN+U single point with Berry-phase polarisation, 39 runs (22 atoms, 100 k-points, spin-polarised): 14 to 53 s each on 16 vCPUs, summing to 18 min.", "HSE06 single point (22 atoms, 20 k-points, spin-polarised): 27 s on 16 vCPUs (AMD EPYC).", "HSE06 DFPT permittivity and Born charges with their ground state (22 atoms, 20 k-points, further k-points of its own for the field's response, spin-polarised): 5.5 min on 32 vCPUs (Intel Xeon).", "PBEsol+U single point (22 atoms, 40 k-points, spin-polarised): 23 s on 4 vCPUs (AMD EPYC).", "PBEsol+U single point (22 atoms, 150 k-points, spin-polarised): 18 s on 16 vCPUs (AMD EPYC).", "PBEsol+U relaxation, 2 runs (22 atoms, spin-polarised): 9 s (36 k-points, 2 steps) and 27 s (40 k-points, 12 steps) on 16 vCPUs (AMD EPYC).", "PBEsol+U single point with band energies, 3 runs (22 atoms, 150 k-points, spin-polarised): from 23 s (bands at 15 k-points) to 31 s (bands at 141 k-points) on 16 vCPUs, summing to 83 s.", "PBEsol+U DFPT Γ-point phonons, permittivity and Born charges with their ground state (22 atoms, 48 k-points, further k-points of its own for the field's response, spin-polarised): 2.3 min on 16 vCPUs (AMD EPYC).", "Together these used 12 vCPU-hours."]}}